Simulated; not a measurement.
{"formula": "C16H38Cl2CuN6O8", "space_group": "P-1", "property": "electric field gradients and quadrupole couplings", "method": {"name": "r²SCAN+rVV10", "program": "dft", "known_error": "In our tests on 74 crystals, none a known magnet or with a U, 83 quadrupole couplings lay typically 10% from the measured ones, but small ones can be far off, and in four salts with nearly degenerate d orbitals Fe's Mössbauer splittings were mostly 1.6 to 3 times too large."}, "notes": ["The gradients are for atoms at rest. Vzz is the tensor's principal value of largest size. A coupling is the size of eQVzz/h, for the isotope's tabulated quadrupole moment Q (Stone, IAEA, INDC(NDS)-0833, 2021). A site's number counts its element's sites in the structure's order.", "The gradients are those of the magnetic state, whose order, uneven filling of the orbitals or slight distortion can give a site a gradient or an asymmetry that the structure's symmetry forbids. Where it makes a site's atoms differ, the largest is given. An NQR line leaves out the hyperfine field of that order, which would split it.", "Our tests had no ²H, and no ¹⁴N in a molecule. Where water or a CH₃, NH₃ or NH₄ group turns, a measured coupling is an average, and can be far smaller.", "The remaining notes are on the crystal's structure and ground state.", "Without a U, the gap in r²SCAN+rVV10 of a compound with moments on an open d shell can be several times too narrow.", "r²SCAN+rVV10 can choose the wrong magnetic order, or give one to a crystal that really has none."], "caution": "Some of these results are doubtful; see the notes after them.", "values": {"sites": {"N1": {"Vzz_1e21_V_per_m2": -6.22, "asymmetry": 0.33, "isotope": "14N", "quadrupole_coupling_size_MHz": 3.08, "highest_NQR_line_MHz": 2.56}, "N2": {"Vzz_1e21_V_per_m2": -12.0, "asymmetry": 0.05, "isotope": "14N", "quadrupole_coupling_size_MHz": 5.94, "highest_NQR_line_MHz": 4.52}, "N3": {"Vzz_1e21_V_per_m2": -6.0, "asymmetry": 0.37, "isotope": "14N", "quadrupole_coupling_size_MHz": 2.96, "highest_NQR_line_MHz": 2.5}, "H1": {"Vzz_1e21_V_per_m2": 2.6, "asymmetry": 0.05, "isotope": "2H", "quadrupole_coupling_size_MHz": 0.179, "highest_NQR_line_MHz": 0.137}, "H2": {"Vzz_1e21_V_per_m2": 2.63, "asymmetry": 0.05, "isotope": "2H", "quadrupole_coupling_size_MHz": 0.182, "highest_NQR_line_MHz": 0.138}, "H3": {"Vzz_1e21_V_per_m2": 3.24, "asymmetry": 0.12, "isotope": "2H", "quadrupole_coupling_size_MHz": 0.224, "highest_NQR_line_MHz": 0.174}, "H4": {"Vzz_1e21_V_per_m2": 2.7, "asymmetry": 0.04, "isotope": "2H", "quadrupole_coupling_size_MHz": 0.186, "highest_NQR_line_MHz": 0.142}, "H5": {"Vzz_1e21_V_per_m2": 2.74, "asymmetry": 0.03, "isotope": "2H", "quadrupole_coupling_size_MHz": 0.189, "highest_NQR_line_MHz": 0.143}, "H6": {"Vzz_1e21_V_per_m2": 2.53, "asymmetry": 0.06, "isotope": "2H", "quadrupole_coupling_size_MHz": 0.175, "highest_NQR_line_MHz": 0.134}, "H7": {"Vzz_1e21_V_per_m2": 2.64, "asymmetry": 0.06, "isotope": "2H", "quadrupole_coupling_size_MHz": 0.183, "highest_NQR_line_MHz": 0.14}, "H8": {"Vzz_1e21_V_per_m2": 2.73, "asymmetry": 0.02, "isotope": "2H", "quadrupole_coupling_size_MHz": 0.189, "highest_NQR_line_MHz": 0.142}, "H9": {"Vzz_1e21_V_per_m2": 2.78, "asymmetry": 0.02, "isotope": "2H", "quadrupole_coupling_size_MHz": 0.192, "highest_NQR_line_MHz": 0.145}, "H10": {"Vzz_1e21_V_per_m2": 2.63, "asymmetry": 0.05, "isotope": "2H", "quadrupole_coupling_size_MHz": 0.182, "highest_NQR_line_MHz": 0.139}, "H11": {"Vzz_1e21_V_per_m2": 2.67, "asymmetry": 0.05, "isotope": "2H", "quadrupole_coupling_size_MHz": 0.185, "highest_NQR_line_MHz": 0.141}, "H12": {"Vzz_1e21_V_per_m2": 3.11, "asymmetry": 0.12, "isotope": "2H", "quadrupole_coupling_size_MHz": 0.215, "highest_NQR_line_MHz": 0.168}, "H13": {"Vzz_1e21_V_per_m2": 2.65, "asymmetry": 0.05, "isotope": "2H", "quadrupole_coupling_size_MHz": 0.183, "highest_NQR_line_MHz": 0.14}, "H14": {"Vzz_1e21_V_per_m2": 2.71, "asymmetry": 0.03, "isotope": "2H", "quadrupole_coupling_size_MHz": 0.187, "highest_NQR_line_MHz": 0.142}, "H15": {"Vzz_1e21_V_per_m2": 2.82, "asymmetry": 0.02, "isotope": "2H", "quadrupole_coupling_size_MHz": 0.195, "highest_NQR_line_MHz": 0.147}, "H16": {"Vzz_1e21_V_per_m2": 2.64, "asymmetry": 0.07, "isotope": "2H", "quadrupole_coupling_size_MHz": 0.182, "highest_NQR_line_MHz": 0.14}, "H17": {"Vzz_1e21_V_per_m2": 2.6, "asymmetry": 0.05, "isotope": "2H", "quadrupole_coupling_size_MHz": 0.18, "highest_NQR_line_MHz": 0.137}, "H18": {"Vzz_1e21_V_per_m2": 2.69, "asymmetry": 0.02, "isotope": "2H", "quadrupole_coupling_size_MHz": 0.186, "highest_NQR_line_MHz": 0.141}, "H19": {"Vzz_1e21_V_per_m2": 2.67, "asymmetry": 0.06, "isotope": "2H", "quadrupole_coupling_size_MHz": 0.185, "highest_NQR_line_MHz": 0.141}, "Cu": {"Vzz_1e21_V_per_m2": -3.02, "asymmetry": 0.24, "Vzz_axis": "at 90° to its shortest bond (to N)", "isotope": "63Cu", "quadrupole_coupling_size_MHz": 16.0, "highest_NQR_line_MHz": 8.1}, "C1": {"Vzz_1e21_V_per_m2": -2.89, "asymmetry": 0.98}, "C2": {"Vzz_1e21_V_per_m2": -0.64, "asymmetry": 0.74}, "C3": {"Vzz_1e21_V_per_m2": 0.61, "asymmetry": 0.25}, "C4": {"Vzz_1e21_V_per_m2": 2.78, "asymmetry": 0.28}, "C5": {"Vzz_1e21_V_per_m2": 2.55, "asymmetry": 0.13}, "C6": {"Vzz_1e21_V_per_m2": -2.82, "asymmetry": 0.94}, "C7": {"Vzz_1e21_V_per_m2": -0.42, "asymmetry": 0.51}, "C8": {"Vzz_1e21_V_per_m2": 2.79, "asymmetry": 0.37}, "O1": {"Vzz_1e21_V_per_m2": 19.7, "asymmetry": 0.05, "isotope": "17O", "quadrupole_coupling_size_MHz": 12.2, "highest_NQR_line_MHz": 3.65}, "O2": {"Vzz_1e21_V_per_m2": 19.6, "asymmetry": 0.03, "isotope": "17O", "quadrupole_coupling_size_MHz": 12.1, "highest_NQR_line_MHz": 3.63}, "O3": {"Vzz_1e21_V_per_m2": 19.4, "asymmetry": 0.01, "isotope": "17O", "quadrupole_coupling_size_MHz": 12.0, "highest_NQR_line_MHz": 3.6}, "O4": {"Vzz_1e21_V_per_m2": 19.7, "asymmetry": 0.04, "isotope": "17O", "quadrupole_coupling_size_MHz": 12.2, "highest_NQR_line_MHz": 3.65}, "Cl": {"Vzz_1e21_V_per_m2": -0.5, "asymmetry": 0.69, "isotope": "35Cl", "quadrupole_coupling_size_MHz": 0.98, "highest_NQR_line_MHz": 0.528}}}, "structure": {"cell": {"a": 8.092, "b": 8.302, "c": 9.913, "alpha": 93.84, "beta": 95.6, "gamma": 117.04}, "sites": [["N", "2i", 0.0744, 0.1473, 0.8428], ["N", "2i", 0.226, 0.0278, 0.3045], ["N", "2i", 0.2718, 0.1297, 0.0784], ["H", "2i", 0.0112, 0.9392, 0.6849], ["H", "2i", 0.0235, 0.1426, 0.6285], ["H", "2i", 0.0426, 0.2515, 0.8632], ["H", "2i", 0.0896, 0.667, 0.3695], ["H", "2i", 0.1163, 0.3982, 0.4395], ["H", "2i", 0.2651, 0.8233, 0.1881], ["H", "2i", 0.259, 0.2769, 0.2524], ["H", "2i", 0.2628, 0.8317, 0.4961], ["H", "2i", 0.2653, 0.5418, 0.5857], ["H", "2i", 0.3168, 0.1252, 0.8142], ["H", "2i", 0.3361, 0.344, 0.7944], ["H", "2i", 0.3274, 0.0449, 0.0531], ["H", "2i", 0.3166, 0.3902, 0.0439], ["H", "2i", 0.3368, 0.5914, 0.2889], ["H", "2i", 0.3394, 0.4109, 0.4835], ["H", "2i", 0.4545, 0.9786, 0.3095], ["H", "2i", 0.4638, 0.2457, 0.261], ["H", "2i", 0.4933, 0.7352, 0.4325], ["H", "2i", 0.5101, 0.348, 0.0219], ["Cu", "1a", 0, 0, 0], ["C", "2i", 0.0263, 0.9515, 0.2951], ["C", "2i", 0.2399, 0.7601, 0.394], ["C", "2i", 0.2626, 0.4903, 0.4808], ["C", "2i", 0.2806, 0.2293, 0.8542], ["C", "2i", 0.3015, 0.8973, 0.2921], ["C", "2i", 0.3116, 0.1797, 0.2298], ["C", "2i", 0.3443, 0.6465, 0.3945], ["C", "2i", 0.3578, 0.2896, 0.0046], ["O", "2i", 0.0085, 0.708, 0.8984], ["O", "2i", 0.1617, 0.5327, 0.8421], ["O", "2i", 0.1883, 0.7736, 0.716], ["O", "2i", 0.3397, 0.8387, 0.9436], ["Cl", "2i", 0.174, 0.7124, 0.8493]], "relaxed_in": "r²SCAN+rVV10", "starting_structure": "a measured one from the Crystallography Open Database"}, "ground_state": {"method": "r²SCAN+rVV10", "program": "dft", "energy_above_hull_meV_per_atom": 391, "magnetic_order": "ferromagnetic", "kind_of_order_is_decided_in_this_method": false}, "notes_on_the_results": {"notes": ["By Löwdin's projections, Cu's d orbitals hold 9.40 electrons, and dxy + dx²−y² − (dxz + dyz)/2 − dz² is −0.50, with z along the axis of Vzz. These counts move charge from anions to cations, so they compare only between sites with like neighbours, and to about 0.03 electron. A positive imbalance makes Vzz more positive, but uneven p orbitals, which aren't counted, often outweigh it.", "Where the asymmetry is near 1, Vzz's sign and axis say little.", "The remaining notes are on the crystal's structure and ground state.", "The magnetic order is undecided, since the lowest states are too close to rank with confidence. The spins lie 8.1 Å or more apart and hardly couple, so they would be paramagnetic at all but the lowest temperatures."]}, "run_times": {"this_property": ["r²SCAN+rVV10 single point with electric field gradients (71 atoms, 80 k-points, spin-polarised): 2.7 min on 16 vCPUs (Intel Xeon).", "r²SCAN+rVV10 single point (71 atoms, 80 k-points, spin-polarised): 3.6 min on 16 vCPUs (Intel Xeon).", "Together these used 1.7 vCPU-hours."]}}